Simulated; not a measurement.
{"formula": "NpOS", "space_group": "P4/nmm", "property": "orbital make-up of the electronic states", "method": {"name": "r²SCAN, with Löwdin's projections of the states", "program": "our DFT code", "known_error": "In our tests on 61 crystals, our DFT code and VASP agreed within 0.05 eV on a centre and 1 point on a share nine times in ten, but another choice of orbitals often changes a share by 10 to 60% of itself, and typically moves a centre by 0.1 eV, or by 0.3 for an early metal's d and 0.7 for a metal's p."}, "notes": ["Our DFT code projects the states on free atoms' orbitals, made orthogonal by Löwdin's method, and our own script averages over energy, so counts and shares are approximate.", "A shell's centre is the mean energy of the middle 80% of its filled states, over all its element's atoms, and its marks are the means around their 10% and 90% points. Its count includes its share of the bonds, so a formally empty shell has one too.", "What a shell has below the lowest energy that is counted, as in the 2s bands of N, O and F, is left out, so its count can be short.", "Energies are from the Fermi level, and states are counted down to −12 eV. A shell may have gaps between its marks, so its centre is a mean and needn't be a level. Weight in a distant band can pull a mark far out, and the centre too.", "In reality the 5f states of Np are much changed by spin–orbit coupling and by correlation, which are left out, so their figures are only a rough guide.", "Densities of states are of both spins, and are converged to about 5%, except beside narrow peaks and in dips. Those at the Fermi level are averaged over about 0.1 eV, so beside a steep edge they take in its tail.", "The rest of the states lies in shells that aren't named, such as most elements' outer s, or in no orbital, as between the atoms. Most metals' empty p shells aren't projected on, so their neighbours' counts and shares take in part of that weight.", "The d shell of Np is wide enough to take in part of the neighbours' states, so its weight in the filled states and at the Fermi level can be too high.", "The remaining notes are on the crystal's structure and ground state.", "A partly filled 5f shell has several states in r²SCAN, and a calculation can end in one that is up to 0.1 eV per atom above the lowest, with another gap and another ranking of the magnetic orders.", "The ground state's moments on neptunium are the spins alone, without the orbital moments that spin–orbit coupling brings. The real moments on neptunium, and their order, may be quite different, or they may vanish.", "r²SCAN puts the filled 5f levels of neptunium too high and the empty ones too low, which can close a gap, and then makes its magnetic order unreliable.", "Without a U, r²SCAN can turn an insulating oxide or halide with moments into a metal.", "r²SCAN can give a metal moments that are too large, or that the real one lacks, and can choose the wrong order."], "caution": "The crystal's structure or ground state is in some doubt; see the notes after the results.", "structure": {"origin_choice": 2, "cell": {"a": 3.821, "c": 6.723}, "sites": [["Np", "2c", 0.25, 0.25, 0.1966], ["O", "2a", 0.75, 0.25, 0], ["S", "2c", 0.25, 0.25, 0.6347]], "relaxed_in": "r²SCAN", "starting_structure": "a measured one from the Crystallography Open Database"}, "values": {"filled_shells": {"Np 6d": {"electrons_per_atom": 1.6, "centre_eV": -4.21, "lower_mark_eV": -6.7, "upper_mark_eV": -1.5}, "Np 5f": {"electrons_per_atom": 3.8, "centre_eV": -1.28, "lower_mark_eV": -3.7, "upper_mark_eV": -0.7}, "O 2p": {"electrons_per_atom": 4.6, "centre_eV": -4.65, "lower_mark_eV": -5.7, "upper_mark_eV": -2.6}, "S 3p": {"electrons_per_atom": 4.4, "centre_eV": -2.41, "lower_mark_eV": -4.4, "upper_mark_eV": -1.1}}, "states_at_the_fermi_level_per_eV_per_atom": 0.046, "mean_states_per_eV_per_atom_in_ranges_from_the_fermi_level": {"−1.5 to 0 eV": 0.88, "−0.3 to 0 eV": 0.04, "0 to 0.3 eV": 0.075, "0 to 1.5 eV": 0.81}, "shares_at_the_fermi_level_percent": {"Np 5f": 70, "S 3p": 14, "Np 6d": 13, "O 2p": 1, "the rest": 1}, "states_at_the_fermi_level_per_eV_per_atom_of_its_element": {"Np 6d": 0.018, "Np 5f": 0.096, "O 2p": 0.002, "S 3p": 0.019}}, "ground_state": {"method": "r²SCAN", "program": "our DFT code", "energy_above_hull_meV_per_atom": 0, "magnetic_order": "ferromagnetic"}, "notes_on_the_results": {"notes": ["Within 1.5 eV of the Fermi level the density of states, per eV and atom and averaged over about 0.1 eV, is highest (2.53) at −0.85 eV. It stays above half of that from −1.13 to −0.68 eV. Within 1.5 eV of the Fermi level it is lowest (0.036) at −0.05 eV.", "The remaining notes are on the crystal's structure and ground state.", "A distortion to a lower symmetry strains the crystal by up to 0.2% and shifts atoms by up to 0.02 Å, which is averaged out in the structure that is given."]}, "run_times": {"this_property": ["Our DFT code, r²SCAN single point with density of states (6 atoms, 320 k-points, 2,890-point k-mesh for the density of states, spin-polarised): 23 s on 16 vCPUs (AMD EPYC)."]}}